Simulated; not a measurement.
{"formula": "Ra3Mn2O8", "space_group": "R-3m", "property": "effective masses", "method": {"name": "r²SCAN+U without spin–orbit coupling or phonons, as the bare bands' conductivity masses, averaged over each edge's carriers at 300 K", "program": "The DFT code and BoltzTraP2 26.3.1"}, "notes": ["A carrier's mass is the harmonic mean over directions.", "The distance to the next band is the least at one k-point, among the states within 0.1 eV of the edge.", "The moments are held in their order, which a real crystal may have lost at 300 K. Another order, even of nearly the same energy, can halve or double a heavy mass.", "These masses can depend strongly on the U, and with the same U two codes differed by a quarter in one of our tests. Real carriers in such a crystal may hop as small polarons, which are left out.", "Coordinates of k are in the reciprocal axes of the conventional cell.", "The remaining notes are on the crystal's structure and ground state.", "Nearly all the compounds of Ra from which the hull is built are copies of like elements' compounds, so a missing competing phase is likelier than usual.", "In our tests on oxides, the gap in r²SCAN with a U missed measured ones by 0.5 eV on average, and was about as often too wide as too narrow.", "r²SCAN+U can choose the wrong magnetic order, or give one to a crystal that really has none."], "caution": "Some of these results are doubtful; see the notes after them.", "values": {"electron_mass_mₑ": 3.2, "electron_masses_by_direction_mₑ": {"in the ab plane": 2.5, "along c": 6.8}, "electron_density_of_states_mass_mₑ": 8.2, "effective_density_of_conduction_states_at_300_K_per_cm3": 5.9e+20, "conduction_bottom_at": "near k = (0, 0.54, 0.54)", "distance_to_the_next_conduction_band_of_its_spin_eV": 0.25, "hole_mass_mₑ": 8.7, "hole_masses_by_direction_mₑ": {"in the ab plane": 7.2, "along c": 14}, "hole_density_of_states_mass_mₑ": 11, "effective_density_of_valence_states_at_300_K_per_cm3": 9.7e+20, "valence_top_at": "zone-boundary point k = (0.5, 0, 0.5)", "distance_to_the_next_valence_band_of_its_spin_eV": 0.06}, "structure": {"cell": {"a": 5.837, "c": 22.016}, "sites": [["Ra", "3a", 0, 0, 0], ["Ra", "6c", 0, 0, 0.2078], ["Mn", "6c", 0, 0, 0.4074], ["O", "6c", 0, 0, 0.3313], ["O", "18h", 0.1579, 0.8421, 0.5662]], "relaxed_in": "r²SCAN+U (U = 1.7 eV on Mn)", "starting_structure": "a guess, made by putting other elements into another crystal's structure, with its cell estimated from like compounds, by learned potentials and a fit to DFT's volumes"}, "ground_state": {"method": "r²SCAN+U", "program": "dft", "energy_above_hull_meV_per_atom": 1, "magnetic_order": "antiferromagnetic"}, "notes_on_the_results": {"on_the_method": {"known_error": "We have no test on magnets or on bands as narrow as its electrons' and holes', whose masses depend strongly on the functional and the U, and whose real carriers often hop as small polarons."}}, "run_times": {"this_property": ["r²SCAN+U single point with band energies, 5 runs (13 atoms, 196 k-points, spin-polarised): from 52 s (bands at 32 k-points) to 2.1 min (bands at 320 k-points) on 16 vCPUs (Intel Xeon), summing to 7.7 min.", "r²SCAN+U single point with band energies (13 atoms, 196 k-points, bands at 1 k-point, spin-polarised): 3.0 min on 4 vCPUs (Intel Xeon).", "BoltzTraP2, band interpolation and Boltzmann transport (13 atoms, 10 bands, 336 irreducible k-points): 7 s on 4 vCPUs (AMD EPYC).", "Together these used 2.3 vCPU-hours."]}}